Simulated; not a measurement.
{"fragment": "SiHF", "formula": "SiHF", "face": "NiSi(010)", "about": "Part of a network of reactions for the thermal atomic layer deposition of NiSi on itself. The slab was cut from the crystal at rev-vdW-DF2's lattice (a = 5.156, b = 3.364, c = 5.600 Å), and is 6.7 Å thick, with its lowest 40% of atoms held and Ni and Si outermost. In rev-vdW-DF2 its surface energy is 16% above that of the lowest face that was tried, (111), at chemical potentials midway between those of the film's equilibria with its two neighbouring solids. In rev-vdW-DF2's tests of this slab with Cl, CO and an adatom, a finer k-mesh than the energies' moved an energy of adsorption by up to 0.01 eV (0.9%), a wider cell (where the site was the same) by 0.05 eV (3.9%), and more held layers by 0.03 eV (2.3%), where the percentages are of those energies' mean size. Large adsorbates in the wide cell also shift the top atoms sideways, by up to 0.5 Å, which those tests don't cover. ", "method": "Plane-wave PAW DFT. rev-vdW-DF2 made the structures and vibrations, from starts that learned potentials proposed, and r²SCAN+rVV10, optB88-vdW and RPBE are single points on those structures. optB88-vdW is close kin to rev-vdW-DF2, so their agreement shows little, and RPBE has no dispersion, so it binds large fragments too weakly. A star marks what is adsorbed. Each fragment is alone in its cell on a clean face, where a film that grows is crowded and rough. Energies are electronic, with no zero-point energy unless they say so. The slab is Ni40Si40, with its lowest 32 atoms held, in a cell of 1.16 nm² by 22.5 Å, with a dipole correction. Its k-mesh is 2×2 shifted for structures and 3×3 shifted for energies, which are extrapolated from a Gaussian smearing of 0.2 eV. Each energy had a search for lower electronic states. rev-vdW-DF2's also tested for a magnet, and the other methods have spin only where it found one. Free molecules and solids were relaxed in rev-vdW-DF2 too, in cells and meshes of their own, and each method has one cutoff for them and the slab. Atoms count as bonded within 1.22 times the sum of their covalent radii plus 0.1 Å, and hollows of different stacking aren't told apart. Wavenumbers are with the slab held still, so by the reduced mass the stretch of a bond to one of its atoms is too low, by up to about half where that atom is much the lighter.", "search": "The learned potential PET-MAD relaxed 40 starts, which were made by docking it at random sites. It then tried 16 changes to the lowest. Another learned potential relaxed 96 more starts. DFT relaxed 5 of the proposed structures.", "known_errors": ["Against 9 binding energies of H, O and small molecules on Ru, Rh and Ir, derived from measurements, the mean absolute error was 0.33 eV (29% of the mean size) in rev-vdW-DF2, 0.49 (43%) in r²SCAN+rVV10, 0.33 (29%) in optB88-vdW and 0.29 (25%) in RPBE. In rev-vdW-DF2, all of them were too strong. RPBE's error is mostly that of NH₃ and two alkanes, which it binds too weakly or not at all. In rev-vdW-DF2, 7 differences between them of over 0.2 eV (0.61 on average) were 25% off, and 100% had the right sign. So rev-vdW-DF2 missed our pass mark (0.2 eV and 25%, with differences under 50% off and 85% right in sign). Trends between faces are barely tested. No measured case had a halogen, a precursor or a large ligand, or was on Mo or a compound.", "A random 75 early fragments were searched again, about three times as hard and from another seed. In rev-vdW-DF2 that found a state over 0.1 eV lower (3% of a mean formation energy) in 6 of them, by at most 0.8 eV. The larger ones among them had had about 50 to 65 starts on PET-MAD, where later ones have 112."], "first_starts_that_became_something_else_on_PET-MAD": {"SiH* + F*": 7, "SiF* + H*": 3, "F* + H* + Si*": 1}, "formation_energy_eV": {"reaction": "HF(g) + SiH4(g) → SiHF* + 2 H2(g)", "rev-vdW-DF2": -2.24, "r²SCAN+rVV10": -2.54, "optB88-vdW": -2.19, "RPBE": -1.72, "range": "0.82 eV, 38% of their mean size (0.35 eV without RPBE)", "signs": "agree"}, "in_rev-vdW-DF2": {"bonded": "Si to 1 Ni and 2 Si; H to 1 Ni", "bonds_to_the_slab_Å": {"Si2–Si(s)": [2.29, 2.33], "Si2–Ni(s)": [2.52], "H3–Ni(s)": [1.69]}, "own_bonds_Å": {"F1–Si2": 1.61, "Si2–H3": 1.6}, "bader_charge_e": -0.12, "bader_charges_e": {"F1": -0.86, "Si2": 1.3, "H3": -0.56}, "work_function_eV": {"clean": 5.01, "with_it": 5.22}, "d_band_centre_of_the_bonded_atoms_when_clean_eV": -1.77, "largest_move_of_a_slab_atom_Å": 0.16, "wavenumbers_cm-1": "86 114 186 272 346 529 832 1247 1520", "poses_and_their_eV_above_it_on_the_structures_mesh": [["Si to 1 Ni and 2 Si; H to 1 Ni", 0.0], ["Si to 2 Ni and 1 Si; H to 1 Ni", 0.12], ["Si to 2 Ni and 2 Si; H to 1 Ni", 0.18], ["Si to 2 Ni and 1 Si; H to 1 Si", 0.27]], "structure_Å": "F1 0.00 0.00 3.11; Si2 0.16 0.16 1.51; H3 1.50 1.03 1.42; Si(s) 0.71 -1.52 0.05; Si(s) -1.37 1.20 0.09; Ni(s) 2.21 0.33 0.06"}, "run_times": ["a search for a fragment's poses with the learned potential PET-MAD (83 atoms): 143 s on 16 vCPUs (AMD EPYC).", "relaxations with a learned potential, and not DFT (83 atoms): 18 s on one shared H100.", "rev-vdW-DF2 relaxation of a slab, 6 runs (80 to 83 atoms): 40 to 107 s each on 16 vCPUs (AMD EPYC, Intel Xeon).", "rev-vdW-DF2 single point on a slab, with a search for lower electronic states, 3 runs (80 to 83 atoms): 25 to 358 s each on 16 vCPUs (AMD EPYC, Intel Xeon).", "r²SCAN+rVV10 single point on a slab, with a search for lower electronic states, 2 runs (80 to 83 atoms): 243 to 252 s each on 16 vCPUs (Intel Xeon).", "optB88-vdW single point on a slab, with a search for lower electronic states, 2 runs (80 to 83 atoms): 48 to 83 s each on 16 vCPUs (Intel Xeon).", "RPBE single point on a slab, with a search for lower electronic states, 2 runs (80 to 83 atoms): 28 to 31 s each on 16 vCPUs (AMD EPYC).", "rev-vdW-DF2 force constants of an adsorbate by finite differences in the DFT code (83 atoms): 312 s on 16 vCPUs (Intel Xeon)."]}